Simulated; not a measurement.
{"formula": "Mg6GaSi2", "space_group": "Immm", "property": "electric field gradients and quadrupole couplings", "method": {"name": "r²SCAN", "program": "dft", "known_error": "In our tests on 74 crystals, 83 quadrupole couplings of various elements lay typically 10% from the measured ones, and within 25% four times in five, though small ones can be far off."}, "notes": ["The gradients are for atoms at rest. Vzz is the tensor's principal value of largest size. A coupling is the size of eQVzz/h, for the isotope's tabulated quadrupole moment Q (Stone, IAEA, INDC(NDS)-0833, 2021). A site's number counts its element's sites in the structure's order."], "caution": "Some of these results are doubtful; see the notes after them.", "values": {"sites": {"Mg1": {"Vzz_1e21_V_per_m2": -0.43, "asymmetry": 0.28, "isotope": "25Mg", "quadrupole_coupling_size_MHz": 2.05, "highest_NQR_line_MHz": 0.605}, "Mg2": {"Vzz_1e21_V_per_m2": 0.73, "asymmetry": 0.82, "isotope": "25Mg", "quadrupole_coupling_size_MHz": 3.53, "highest_NQR_line_MHz": 0.962}, "Mg3": {"Vzz_1e21_V_per_m2": -0.85, "asymmetry": 0.18, "isotope": "25Mg", "quadrupole_coupling_size_MHz": 4.07, "highest_NQR_line_MHz": 1.21}, "Ga1": {"Vzz_1e21_V_per_m2": -5.69, "asymmetry": 0.25, "Vzz_axis": "along b", "isotope": "69Ga", "quadrupole_coupling_size_MHz": 23.5, "highest_NQR_line_MHz": 11.9}, "Ga2": {"Vzz_1e21_V_per_m2": 2.04, "asymmetry": 0.33, "Vzz_axis": "along c", "isotope": "69Ga", "quadrupole_coupling_size_MHz": 8.44, "highest_NQR_line_MHz": 4.3}, "Si1": {"Vzz_1e21_V_per_m2": 3.12, "asymmetry": 0.5}, "Si2": {"Vzz_1e21_V_per_m2": null}}}, "structure": {"cell": {"a": 8.525, "b": 8.676, "c": 9.626}, "sites": [["Mg", "8l", 0, 0.2858, 0.3232], ["Mg", "8m", 0.2024, 0, 0.2492], ["Mg", "8n", 0.1907, 0.2755, 0], ["Ga", "2a", 0, 0, 0], ["Ga", "2c", 0.5, 0.5, 0], ["Si", "4e", 0.352, 0, 0], ["Si", "4j", 0.5, 0, 0.3787]], "relaxed_in": "r²SCAN", "starting_structure": "a calculated one from the Alexandria database"}, "ground_state": {"method": "r²SCAN", "program": "dft", "energy_above_hull_meV_per_atom": 133, "magnetic_order": "none"}, "notes_on_the_results": {"notes": ["In 10²¹ V/m², Vzz comes out as +0.25 (asymmetry 0.19) at Si2. That isn't given as a value, since it changes much with the k-points.", "By Löwdin's projections, Ga1's p orbital along the axis of Vzz holds 1.31 electrons, and the two across it 1.00 each on average; Ga2's p orbital along the axis of Vzz holds 1.15 electrons, and the two across it 1.22 each on average. These counts move charge from anions to cations, so they compare only between sites with like neighbours, and to about 0.03 electron. In our tests such counts followed large changes of a gradient, but not always those of about 10%.", "At Mg1, Mg2, Mg3 and Si1, a coarser mesh of k-points may change the gradient by up to a quarter, or by 0.04 × 10²¹ V/m² where it is small.", "Where the asymmetry is near 1, Vzz's sign and axis say little."]}, "run_times": {"this_property": ["r²SCAN single point with electric field gradients, 2 runs (18 atoms): 13 s (256 k-points) and 16 s (8×8×8 k-mesh) on 16 vCPUs (AMD EPYC).", "r²SCAN single point (18 atoms, 256 k-points): 14 s on 16 vCPUs (AMD EPYC).", "Together these used 11 vCPU-minutes."]}}